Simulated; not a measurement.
{"formula": "K3Ag2Br7", "space_group": "I4/mmm", "property": "band gap", "method": {"name": "HSE06, without phonons or spin–orbit coupling", "program": "dft", "known_error": "In our tests HSE06 closed several narrow gaps, of up to 0.3 eV, and an optical one of 0.75 eV. A zero can also be false where the real crystal has a lower symmetry."}, "notes": ["The calculation keeps the crystal's symmetry, so it could miss a gap that needs orbitals or charges to order, or atoms to pair."], "caution": "The crystal's structure or ground state is in some doubt; see the notes after the results.", "values": {"band_gap_eV": 0.0}, "structure": {"cell": {"a": 5.313, "c": 26.458}, "sites": [["K", "2a", 0, 0, 0], ["K", "4e", 0, 0, 0.1778], ["Ag", "4e", 0, 0, 0.3999], ["Br", "2b", 0, 0, 0.5], ["Br", "4e", 0, 0, 0.2995], ["Br", "8g", 0, 0.5, 0.0942]], "relaxed_in": "r²SCAN+rVV10", "starting_structure": "a calculated one from the Alexandria database"}, "ground_state": {"method": "r²SCAN+rVV10", "program": "dft", "energy_above_hull_meV_per_atom": 19, "band_gap_eV": 0.0, "magnetic_order": "none"}, "notes_on_the_results": {"notes": ["The remaining notes are on the crystal's structure and ground state.", "By the formula's charges, there are holes on its Ag or its anions, which r²SCAN+rVV10 may spread too far. So the real crystal may have moments or a gap, as most other salts with such holes do in our calculations."]}, "run_times": {"this_property": ["HSE06 single point with band energies (12 atoms, 49 k-points, bands at 5 k-points): 21 s on 16 vCPUs (AMD EPYC).", "HSE06 single point (12 atoms, 49 k-points): 10 s on 16 vCPUs (AMD EPYC).", "Together these used 8.3 vCPU-minutes."]}}